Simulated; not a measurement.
{"formula": "Sr3Au3In8", "space_group": "Immm", "property": "Mössbauer parameters", "of": {"nucleus": "197Au"}, "method": {"name": "r²SCAN", "program": "dft", "known_error": "Those of linear gold(I) were 11 to 38% too small, and those of square-planar gold(III) up to 1.9 mm/s off, most of all where the measured one is near zero."}, "notes": ["Spin–orbit coupling is left out, which can move the gradients at and beside Au and In. In our tests it moved some heavy elements' by next to nothing, and Bi's in Bi₂Se₃ by over half.", "The line was fitted to shifts from −1.47 to +2.45 mm/s, so one outside that range may be further off."], "structure": {"cell": {"a": 4.759, "b": 11.383, "c": 13.553}, "sites": [["Sr", "2a", 0, 0, 0], ["Sr", "4i", 0, 0, 0.3344], ["Au", "2d", 0.5, 0, 0.5], ["Au", "4h", 0, 0.2435, 0.5], ["In", "8l", 0, 0.2851, 0.1191], ["In", "8l", 0, 0.3713, 0.3263]], "relaxed_in": "r²SCAN", "starting_structure": "a calculated one from the Alexandria database"}, "values": {"sites": {"Au1": {"isomer_shift_mm_per_s": null, "quadrupole_splitting_mm_per_s": 2.07, "Vzz_1e21_V_per_m2": 19.5, "asymmetry": 0.13, "Vzz_axis": "along a"}, "Au2": {"isomer_shift_mm_per_s": null, "quadrupole_splitting_mm_per_s": 1.55, "Vzz_1e21_V_per_m2": 14.3, "asymmetry": 0.38, "Vzz_axis": "along b"}}}, "ground_state": {"method": "r²SCAN", "program": "dft", "energy_above_hull_meV_per_atom": 60, "magnetic_order": "none"}, "notes_on_the_results": {"notes": ["The parameters are for atoms at rest. Velocities are for the γ ray of 77.3 keV. The splitting has the sign of eQVzz, for the ground level's tabulated quadrupole moment Q of +547 mb (Stone, IAEA, INDC(NDS)-0833, 2021). A site's number counts its element's sites in the structure's order.", "At Au1 the isomer shift comes out as +4.85 mm/s.", "At Au2 the isomer shift comes out as +2.76 mm/s.", "By Löwdin's projections in the DFT code, Au1's d orbitals hold 9.67 electrons, and dxy + dx²−y² − (dxz + dyz)/2 − dz² is −0.05, with z along the axis of Vzz; Au2's d orbitals hold 9.64 electrons, and dxy + dx²−y² − (dxz + dyz)/2 − dz² is −0.06, with z along the axis of Vzz. These counts move charge from anions to cations, so they compare only between sites with like neighbours, and to about 0.03 electron. A positive imbalance makes Vzz more positive, but uneven p orbitals, which aren't counted, often outweigh it.", "The isomer shift is against a source in Pt, from the density at the nucleus by a straight line that is fitted to the measured shifts of 12 sites. It misses those by nearly a fifth of their range, so the shift isn't given as a value.", "The remaining notes are on the crystal's structure and ground state.", "Another structure of this formula, one from Alexandria in space group C2/m, lies 7 meV per atom below the crystal."]}, "run_times": {"this_property": ["r²SCAN single point with electric field gradients (14 atoms, 640 k-points): 99 s on 4 vCPUs (Intel Xeon).", "r²SCAN single point with electric field gradients on a coarser k-mesh as a check (14 atoms, 288 k-points): 93 s on 4 vCPUs (Intel Xeon).", "r²SCAN single point (14 atoms, 288 k-points): 34 s on 16 vCPUs (Intel Xeon).", "Together these used 22 vCPU-minutes."]}}